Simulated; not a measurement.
{"material": "amorphous MgO on InAlAs₂", "family": "amorphous insulators on silicon, germanium and other cubic channels", "design": {"channel": "InAlAs2", "host": "Mg", "guest": null, "share": 0.4, "nitrogen": 0}, "what": "one periodic stack of amorphous MgO and InAlAs₂(001), with two interfaces", "formula": "Al24In24Mg91As40O103", "method": "A stack is periodic, with two abrupt interfaces on InAlAs₂(001), and has no native oxide, interlayer, hydrogen or fixed charge. Both of the channel's faces end in Al and In. The insulator has just enough extra anions to take the electrons of the faces' cut bonds. The channel is an unstrained, ordered cell of eight atoms, and not a random alloy. The insulator was melted and quenched between the faces by the learned potential PET-MAD, with every mass set to 25 u, under restraints that keep the channel whole, its back bonds free of anions, the anions apart and the film unpolarised. Then r²SCAN relaxed it for up to about eight steps at one k-point, with the channel's inner planes held, and lined up the two sides by the potentials at their atoms. The insulator's edges are medians over 6 cells of the glass alone, which PET-MAD quenched and r²SCAN relaxed. They are from PBE0 with 1/ε∞ of exact exchange, in one snapshot of PET-MAD's zero-point and 300 K vibrations. The channel's edges are HSE06's at r²SCAN's lattice, with the valence edge raised as spin–orbit coupling raises r²SCAN's. The code is our DFT code, but for the channel's lattice and spin–orbit shift and the glass's ε∞, which are VASP's.", "check_against_measurements": {"summary": "This method failed its check, against internal photoemission from one group on 12 channels and photoemission from seven groups on silicon. Between channels, a change in the insulator's conduction edge over the channel's valence edge was 0.68 eV off (root mean square), where 0.5 was allowed and predicting no change gives 0.70. A change of insulator was 0.69 eV off for electrons, against 0.64, and 0.87 for holes, against 0.92. Without silica, both were about twice as far off as predicting no change. Against internal photoemission, the conduction edges of insulators other than silica lay 0.5 eV too low on silicon, on average, and 0.5 eV too high on germanium. Barriers for holes were 0.7 eV too high on average, and Al₂O₃'s and HfO₂'s on silicon 0.9 to 2.3 eV too high. Nine of the alloy channels weren't compared, SiGe among them. The channel's gap, which the barrier for electrons subtracts, is unchecked, as are the density, the permittivity and the bonds.", "properties": {}}, "caveats": ["The potential feels no long-range field, and it sets where the ions near the interface end up, and so the interface's dipole. Melting eight pairs again in r²SCAN moved their mean barriers by up to 0.7 eV, and the standard errors leave that out.", "A stack has a gap if r²SCAN gives it over 0.3 eV at its one k-point. The others are averaged in, and the mean is unsound if they are the majority.", "By our own rule, a cell is partly crystallised if its cations' strongest Bragg peak is over half a perfect crystal's. Glassy ones have 0.15 to 0.4 of it, and some lie between.", "The hybrid's gaps of these glasses can miss those of real films by about 2 eV either way. Silica's is 9.9 eV against a measured 8.9 (Afanas'ev and Stesmans, 2000)."], "this_stack": {"electron_barrier_ev": 0.955, "hole_barrier_ev": 3.344, "r2scan_gap_at_one_k_point_ev": 1.599}, "mean_of_all_stacks": {"electron_barrier_ev": 1.332, "hole_barrier_ev": 2.968, "percent_with_a_gap": 100.0}, "partly_crystallised": false, "strongest_bragg_peak_of_the_cations": 0.234, "mean_atom_of_the_channel_faces": {"bonds_to_insulator_anions": 2.062, "bonds_to_insulator_cations": 0.75, "bonds_along_the_face": 0.0, "share_with_under_four_bonds": 0.0}, "largest_force_left_ev_angstrom": 0.07, "quench_ps": 14.1, "structure_from_learned_potential": {"lattice_angstrom": [[11.771, 0.0, 0.0], [0.0, 11.771, 0.0], [0.0, 0.0, 33.66]], "sites_fractional": [["Al", 0.999, 0.0538, 0.4655], ["In", 0.2474, 0.2229, 0.4333], ["Al", 0.9999, 0.4971, 0.4274], ["In", 0.2743, 0.7953, 0.4341], ["Al", 0.4809, 0.0133, 0.4372], ["In", 0.791, 0.295, 0.4327], ["Al", 0.5354, 0.5178, 0.443], ["In", 0.7255, 0.7435, 0.435], ["As", 0.1291, 0.3738, 0.391], ["As", 0.386, 0.1243, 0.3866], ["As", 0.1011, 0.889, 0.3997], ["As", 0.3973, 0.6333, 0.3992], ["As", 0.6199, 0.3845, 0.3938], ["As", 0.8993, 0.13, 0.3969], ["As", 0.6134, 0.891, 0.3947], ["As", 0.8818, 0.6364, 0.3913], ["Al", 0.0044, 0.2516, 0.3496], ["In", 0.2393, 0.9919, 0.3494], ["Al", 0.0069, 0.7595, 0.3507], ["In", 0.2619, 0.5107, 0.3512], ["Al", 0.5049, 0.2569, 0.3487], ["In", 0.7602, 0.0101, 0.3511], ["Al", 0.5037, 0.7545, 0.3508], ["In", 0.7532, 0.5052, 0.3479], ["As", 0.1142, 0.125, 0.306], ["As", 0.3858, 0.375, 0.306], ["As", 0.1142, 0.625, 0.306], ["As", 0.3858, 0.875, 0.306], ["As", 0.6142, 0.125, 0.306], ["As", 0.8858, 0.375, 0.306], ["As", 0.6142, 0.625, 0.306], ["As", 0.8858, 0.875, 0.306], ["Al", 0.0, 0.0, 0.2623], ["In", 0.25, 0.25, 0.2623], ["Al", 0.0, 0.5, 0.2623], ["In", 0.25, 0.75, 0.2623], ["Al", 0.5, 0.0, 0.2623], ["In", 0.75, 0.25, 0.2623], ["Al", 0.5, 0.5, 0.2623], ["In", 0.75, 0.75, 0.2623], ["As", 0.1142, 0.375, 0.2186], ["As", 0.3858, 0.125, 0.2186], ["As", 0.1142, 0.875, 0.2186], ["As", 0.3858, 0.625, 0.2186], ["As", 0.6142, 0.375, 0.2186], ["As", 0.8858, 0.125, 0.2186], ["As", 0.6142, 0.875, 0.2186], ["As", 0.8858, 0.625, 0.2186], ["Al", 0.0, 0.25, 0.1748], ["In", 0.25, 0.0, 0.1748], ["Al", 0.0, 0.75, 0.1748], ["In", 0.25, 0.5, 0.1748], ["Al", 0.5, 0.25, 0.1748], ["In", 0.75, 0.0, 0.1748], ["Al", 0.5, 0.75, 0.1748], ["In", 0.75, 0.5, 0.1748], ["As", 0.1142, 0.125, 0.1311], ["As", 0.3858, 0.375, 0.1311], ["As", 0.1142, 0.625, 0.1311], ["As", 0.3858, 0.875, 0.1311], ["As", 0.6142, 0.125, 0.1311], ["As", 0.8858, 0.375, 0.1311], ["As", 0.6142, 0.625, 0.1311], ["As", 0.8858, 0.875, 0.1311], ["Al", 0.0025, 0.9989, 0.0856], ["In", 0.2488, 0.2527, 0.0872], ["Al", 0.0014, 0.4983, 0.0886], ["In", 0.2498, 0.7536, 0.0852], ["Al", 0.4996, 0.9988, 0.0892], ["In", 0.7495, 0.2562, 0.085], ["Al", 0.4985, 0.4999, 0.0844], ["In", 0.7526, 0.749, 0.0897], ["As", 0.1192, 0.3868, 0.0434], ["As", 0.3861, 0.1217, 0.0467], ["As", 0.1118, 0.8726, 0.0374], ["As", 0.3931, 0.6378, 0.039], ["As", 0.6112, 0.3743, 0.0369], ["As", 0.9054, 0.141, 0.0418], ["As", 0.6248, 0.8811, 0.0485], ["As", 0.8875, 0.624, 0.0461], ["Al", 0.0367, 0.249, 0.9943], ["In", 0.244, 0.0188, 0.9993], ["Al", 0.0069, 0.7214, 0.9968], ["In", 0.2401, 0.5266, 0.9984], ["Al", 0.5112, 0.215, 0.9972], ["In", 0.7486, 0.0271, 0.0089], ["Al", 0.5401, 0.753, 0.9998], ["In", 0.7403, 0.527, 0.9999], ["Mg", 0.3083, 0.6577, 0.8819], ["Mg", 0.3753, 0.9185, 0.6846], ["Mg", 0.3937, 0.1168, 0.906], ["Mg", 0.3681, 0.8829, 0.5144], ["O", 0.6681, 0.5002, 0.7226], ["Mg", 0.3779, 0.3249, 0.6231], ["O", 0.0154, 0.3046, 0.6175], ["Mg", 0.0917, 0.4981, 0.7438], ["O", 0.7079, 0.6353, 0.8909], ["Mg", 0.0554, 0.5894, 0.8464], ["O", 0.6549, 0.2076, 0.739], ["O", 0.3777, 0.8504, 0.8105], ["Mg", 0.5416, 0.0593, 0.5423], ["O", 0.096, 0.6199, 0.9725], ["Mg", 0.8833, 0.9176, 0.9255], ["O", 0.2205, 0.1471, 0.791], ["Mg", 0.5894, 0.0551, 0.7294], ["O", 0.0224, 0.9645, 0.5106], ["O", 0.862, 0.0831, 0.4862], ["Mg", 0.4265, 0.0144, 0.8266], ["Mg", 0.3691, 0.6305, 0.7436], ["O", 0.2656, 0.3375, 0.6672], ["Mg", 0.5111, 0.0933, 0.6322], ["O", 0.6452, 0.1936, 0.6343], ["Mg", 0.6112, 0.301, 0.5924], ["O", 0.614, 0.6365, 0.6514], ["O", 0.5264, 0.4084, 0.6272], ["O", 0.7591, 0.7488, 0.5712], ["Mg", 0.8443, 0.9319, 0.5162], ["Mg", 0.9898, 0.7484, 0.687], ["O", 0.3142, 0.2602, 0.491], ["Mg", 0.9716, 0.3232, 0.8938], ["Mg", 0.1094, 0.8315, 0.6203], ["O", 0.1105, 0.0041, 0.63], ["O", 0.869, 0.8051, 0.795], ["Mg", 0.6323, 0.8573, 0.5599], ["O", 0.3587, 0.4967, 0.8706], ["O", 0.9433, 0.0971, 0.7705], ["O", 0.3761, 0.273, 0.7456], ["O", 0.0786, 0.922, 0.8134], ["O", 0.357, 0.1514, 0.6221], ["Mg", 0.7701, 0.4382, 0.8208], ["O", 0.295, 0.2618, 0.8966], ["Mg", 0.0248, 0.1062, 0.5479], ["O", 0.1608, 0.5055, 0.6116], ["O", 0.2075, 0.3727, 0.8245], ["Mg", 0.3388, 0.4053, 0.7131], ["Mg", 0.2636, 0.2685, 0.9542], ["O", 0.1566, 0.1699, 0.982], ["O", 0.993, 0.3212, 0.9524], ["Mg", 0.7341, 0.3568, 0.7456], ["O", 0.3817, 0.622, 0.6135], ["Mg", 0.2889, 0.2061, 0.8413], ["Mg", 0.1751, 0.6171, 0.5063], ["O", 0.959, 0.7418, 0.6238], ["O", 0.032, 0.9334, 0.901], ["Mg", 0.5152, 0.2551, 0.7777], ["O", 0.8701, 0.6501, 0.7146], ["O", 0.3198, 0.3619, 0.5708], ["O", 0.0449, 0.4983, 0.6879], ["Mg", 0.5958, 0.8891, 0.6485], ["Mg", 0.9721, 0.228, 0.7298], ["Mg", 0.9836, 0.4326, 0.5069], ["O", 0.01, 0.2258, 0.847], ["O", 0.6112, 0.9831, 0.5995], ["O", 0.8142, 0.7753, 0.4888], ["Mg", 0.8319, 0.2157, 0.534], ["O", 0.1767, 0.1659, 0.5591], ["Mg", 0.2896, 0.5266, 0.5769], ["O", 0.0786, 0.3347, 0.7519], ["O", 0.8442, 0.3279, 0.7012], ["O", 0.3877, 0.7779, 0.7175], ["O", 0.6171, 0.6241, 0.4691], ["O", 0.839, 0.5213, 0.9462], ["Mg", 0.8832, 0.6442, 0.7747], ["Mg", 0.6736, 0.9716, 0.8591], ["O", 0.7176, 0.1247, 0.8333], ["Mg", 0.774, 0.119, 0.7745], ["Mg", 0.7238, 0.4656, 0.9046], ["Mg", 0.0743, 0.0965, 0.8112], ["O", 0.4621, 0.1943, 0.8313], ["Mg", 0.1898, 0.9773, 0.9003], ["Mg", 0.4692, 0.8524, 0.7606], ["Mg", 0.8527, 0.6725, 0.9175], ["O", 0.8041, 0.874, 0.8759], ["Mg", 0.4531, 0.696, 0.6669], ["O", 0.8447, 0.3184, 0.789], ["Mg", 0.1447, 0.2573, 0.5081], ["Mg", 0.5079, 0.4791, 0.8427], ["O", 0.8568, 0.5472, 0.5258], ["O", 0.3938, 0.9139, 0.4582], ["O", 0.7405, 0.8258, 0.6679], ["O", 0.1117, 0.1484, 0.4652], ["O", 0.4608, 0.5966, 0.7989], ["O", 0.6227, 0.6463, 0.9772], ["Mg", 0.8492, 0.222, 0.838], ["Mg", 0.7033, 0.6877, 0.7024], ["O", 0.0407, 0.7029, 0.5352], ["Mg", 0.5928, 0.9829, 0.9457], ["Mg", 0.2196, 0.8299, 0.8277], ["O", 0.4083, 0.5463, 0.6929], ["Mg", 0.0368, 0.5869, 0.6365], ["Mg", 0.5855, 0.7028, 0.9222], ["O", 0.6804, 0.9779, 0.5224], ["O", 0.7107, 0.2742, 0.4913], ["Mg", 0.5451, 0.5609, 0.6016], ["Mg", 0.0096, 0.4884, 0.946], ["O", 0.2068, 0.6569, 0.8343], ["O", 0.8837, 0.0976, 0.5769], ["Mg", 0.5266, 0.2689, 0.4908], ["Mg", 0.0947, 0.3492, 0.6669], ["Mg", 0.421, 0.3827, 0.9154], ["Mg", 0.2462, 0.1667, 0.6667], ["O", 0.3303, 0.5779, 0.5248], ["O", 0.0603, 0.5772, 0.4652], ["Mg", 0.723, 0.6578, 0.5227], ["Mg", 0.3286, 0.4169, 0.5102], ["O", 0.1485, 0.4288, 0.5227], ["Mg", 0.6139, 0.5842, 0.7713], ["O", 0.4329, 0.2511, 0.9557], ["Mg", 0.0772, 0.774, 0.9155], ["O", 0.9854, 0.9006, 0.7105], ["Mg", 0.5658, 0.4883, 0.677], ["O", 0.0596, 0.4666, 0.8891], ["Mg", 0.2858, 0.5221, 0.8127], ["O", 0.6114, 0.7425, 0.747], ["Mg", 0.715, 0.8455, 0.7746], ["Mg", 0.9666, 0.925, 0.7681], ["O", 0.5246, 0.0019, 0.8923], ["Mg", 0.101, 0.0088, 0.6896], ["O", 0.295, 0.0428, 0.8627], ["O", 0.7536, 0.9628, 0.9529], ["O", 0.6035, 0.109, 0.9846], ["Mg", 0.6068, 0.257, 0.8523], ["Mg", 0.8828, 0.3892, 0.6006], ["O", 0.8699, 0.5372, 0.6269], ["O", 0.2237, 0.8568, 0.5773], ["Mg", 0.9573, 0.8591, 0.8496], ["Mg", 0.1251, 0.843, 0.5289], ["Mg", 0.4894, 0.7472, 0.8319], ["O", 0.4823, 0.4327, 0.4809], ["Mg", 0.8746, 0.4923, 0.6876], ["O", 0.5418, 0.1094, 0.4701], ["Mg", 0.7004, 0.0921, 0.4798], ["O", 0.5226, 0.2244, 0.5493], ["Mg", 0.9846, 0.1375, 0.6323], ["Mg", 0.2548, 0.5829, 0.6539], ["O", 0.4848, 0.7829, 0.5437], ["O", 0.3106, 0.0033, 0.9423], ["O", 0.2361, 0.8066, 0.8981], ["Mg", 0.944, 0.6705, 0.489], ["O", 0.6257, 0.8406, 0.8238], ["O", 0.1469, 0.7112, 0.6629], ["O", 0.6091, 0.3825, 0.8054], ["O", 0.512, 0.8339, 0.9571], ["O", 0.574, 0.3941, 0.8898], ["Mg", 0.3486, 0.1967, 0.5497], ["O", 0.6101, 0.5505, 0.5483], ["O", 0.7364, 0.9816, 0.7432], ["O", 0.9075, 0.4099, 0.4544], ["Mg", 0.7521, 0.076, 0.6107], ["Mg", 0.2496, 0.0281, 0.5887], ["O", 0.7485, 0.5961, 0.806], ["Mg", 0.0206, 0.3606, 0.806], ["O", 0.9847, 0.2743, 0.5291], ["O", 0.7595, 0.3331, 0.5697], ["Mg", 0.7174, 0.4316, 0.5258], ["Mg", 0.1395, 0.3488, 0.579], ["Mg", 0.3271, 0.1017, 0.7501], ["O", 0.2388, 0.7787, 0.4944], ["O", 0.2647, 0.0328, 0.702], ["Mg", 0.8275, 0.949, 0.6936], ["O", 0.0006, 0.5346, 0.7937], ["O", 0.3803, 0.0233, 0.5472], ["O", 0.2589, 0.5055, 0.7538], ["Mg", 0.2157, 0.4068, 0.8828], ["O", 0.2734, 0.4361, 0.9471], ["Mg", 0.2268, 0.3042, 0.7725], ["Mg", 0.916, 0.6667, 0.5702], ["O", 0.9383, 0.7754, 0.9549], ["O", 0.8411, 0.0853, 0.6618], ["Mg", 0.7424, 0.2096, 0.6805], ["Mg", 0.7835, 0.7081, 0.6281], ["Mg", 0.3734, 0.7809, 0.5897], ["Mg", 0.3974, 0.8698, 0.9137], ["O", 0.0752, 0.1791, 0.6844], ["O", 0.8129, 0.359, 0.8713], ["O", 0.5233, 0.0062, 0.6815], ["Mg", 0.7522, 0.7336, 0.8443], ["O", 0.4687, 0.0239, 0.7668], ["O", 0.9717, 0.7029, 0.8761], ["Mg", 0.4859, 0.6265, 0.5176], ["O", 0.4581, 0.7247, 0.8872], ["O", 0.4387, 0.8384, 0.6383]]}, "structure_after_r2scan": {"lattice_angstrom": [[11.771, 0.0, 0.0], [0.0, 11.771, 0.0], [0.0, 0.0, 33.66]], "sites_fractional": [["Al", 0.9731, 0.0474, 0.4686], ["In", 0.2283, 0.2104, 0.4336], ["Al", 0.994, 0.4872, 0.4291], ["In", 0.2631, 0.7872, 0.4339], ["Al", 0.4606, 0.0115, 0.4358], ["In", 0.7787, 0.2831, 0.4372], ["Al", 0.5212, 0.5027, 0.4433], ["In", 0.7143, 0.7268, 0.437], ["As", 0.1236, 0.369, 0.3912], ["As", 0.3727, 0.1237, 0.3855], ["As", 0.0932, 0.8804, 0.3984], ["As", 0.3908, 0.6284, 0.3993], ["As", 0.6132, 0.3746, 0.3947], ["As", 0.8921, 0.129, 0.3973], ["As", 0.6103, 0.8859, 0.3972], ["As", 0.8751, 0.6287, 0.3925], ["Al", 0.9992, 0.2479, 0.3499], ["In", 0.2323, 0.9847, 0.3492], ["Al", 0.0004, 0.7519, 0.3509], ["In", 0.2572, 0.5058, 0.3515], ["Al", 0.5004, 0.2528, 0.3491], ["In", 0.7567, 0.0067, 0.3522], ["Al", 0.4992, 0.7502, 0.3516], ["In", 0.7466, 0.4974, 0.3491], ["As", 0.1142, 0.125, 0.306], ["As", 0.3858, 0.375, 0.306], ["As", 0.1142, 0.625, 0.306], ["As", 0.3858, 0.875, 0.306], ["As", 0.6142, 0.125, 0.306], ["As", 0.8858, 0.375, 0.306], ["As", 0.6142, 0.625, 0.306], ["As", 0.8858, 0.875, 0.306], ["Al", 0.0, 0.0, 0.2623], ["In", 0.25, 0.25, 0.2623], ["Al", 0.0, 0.5, 0.2623], ["In", 0.25, 0.75, 0.2623], ["Al", 0.5, 0.0, 0.2623], ["In", 0.75, 0.25, 0.2623], ["Al", 0.5, 0.5, 0.2623], ["In", 0.75, 0.75, 0.2623], ["As", 0.1142, 0.375, 0.2186], ["As", 0.3858, 0.125, 0.2186], ["As", 0.1142, 0.875, 0.2186], ["As", 0.3858, 0.625, 0.2186], ["As", 0.6142, 0.375, 0.2186], ["As", 0.8858, 0.125, 0.2186], ["As", 0.6142, 0.875, 0.2186], ["As", 0.8858, 0.625, 0.2186], ["Al", 0.0, 0.25, 0.1748], ["In", 0.25, 0.0, 0.1748], ["Al", 0.0, 0.75, 0.1748], ["In", 0.25, 0.5, 0.1748], ["Al", 0.5, 0.25, 0.1748], ["In", 0.75, 0.0, 0.1748], ["Al", 0.5, 0.75, 0.1748], ["In", 0.75, 0.5, 0.1748], ["As", 0.1142, 0.125, 0.1311], ["As", 0.3858, 0.375, 0.1311], ["As", 0.1142, 0.625, 0.1311], ["As", 0.3858, 0.875, 0.1311], ["As", 0.6142, 0.125, 0.1311], ["As", 0.8858, 0.375, 0.1311], ["As", 0.6142, 0.625, 0.1311], ["As", 0.8858, 0.875, 0.1311], ["Al", 0.0022, 0.9953, 0.0856], ["In", 0.2497, 0.2511, 0.0874], ["Al", 0.0033, 0.495, 0.0889], ["In", 0.2512, 0.7502, 0.0849], ["Al", 0.5013, 0.9964, 0.0889], ["In", 0.7523, 0.2529, 0.0866], ["Al", 0.5007, 0.4969, 0.0844], ["In", 0.7524, 0.7497, 0.0891], ["As", 0.115, 0.3787, 0.0429], ["As", 0.3844, 0.1172, 0.047], ["As", 0.1069, 0.8646, 0.0378], ["As", 0.3914, 0.6292, 0.0376], ["As", 0.6175, 0.3696, 0.0391], ["As", 0.9006, 0.1347, 0.042], ["As", 0.6246, 0.8808, 0.0462], ["As", 0.884, 0.6148, 0.0476], ["Al", 0.0335, 0.2338, 0.9947], ["In", 0.2435, 0.0081, 0.0009], ["Al", 0.9973, 0.7105, 0.9985], ["In", 0.2295, 0.5215, 0.9974], ["Al", 0.5067, 0.2229, 0.0003], ["In", 0.7378, 0.0367, 0.0051], ["Al", 0.545, 0.7398, 0.0005], ["In", 0.7496, 0.5115, 0.9983], ["Mg", 0.3054, 0.6228, 0.8861], ["Mg", 0.3591, 0.8826, 0.6856], ["Mg", 0.3824, 0.0789, 0.9049], ["Mg", 0.3602, 0.8647, 0.5139], ["O", 0.6592, 0.4693, 0.722], ["Mg", 0.3594, 0.294, 0.6246], ["O", 0.9948, 0.2597, 0.6206], ["Mg", 0.0776, 0.4624, 0.7486], ["O", 0.7021, 0.6019, 0.8921], ["Mg", 0.0501, 0.5639, 0.848], ["O", 0.6339, 0.1684, 0.7382], ["O", 0.3689, 0.8142, 0.8135], ["Mg", 0.5283, 0.0359, 0.5446], ["O", 0.0923, 0.6221, 0.9703], ["Mg", 0.8744, 0.8966, 0.9286], ["O", 0.2156, 0.1117, 0.7931], ["Mg", 0.5754, 0.014, 0.7303], ["O", 0.0022, 0.9594, 0.5124], ["O", 0.8265, 0.0554, 0.4818], ["Mg", 0.4199, 0.9794, 0.8285], ["Mg", 0.3583, 0.5941, 0.7448], ["O", 0.2445, 0.3084, 0.6687], ["Mg", 0.4933, 0.0592, 0.6349], ["O", 0.6275, 0.159, 0.6353], ["Mg", 0.5947, 0.2704, 0.5944], ["O", 0.5917, 0.6077, 0.6516], ["O", 0.5082, 0.377, 0.6285], ["O", 0.7379, 0.7236, 0.5731], ["Mg", 0.8237, 0.9254, 0.5237], ["Mg", 0.9736, 0.7163, 0.6911], ["O", 0.2904, 0.2371, 0.4919], ["Mg", 0.9604, 0.2833, 0.8954], ["Mg", 0.0892, 0.8024, 0.623], ["O", 0.0866, 0.9753, 0.6356], ["O", 0.8549, 0.7706, 0.7999], ["Mg", 0.607, 0.8258, 0.5609], ["O", 0.3656, 0.4639, 0.8748], ["O", 0.9287, 0.0606, 0.7802], ["O", 0.3636, 0.2356, 0.7444], ["O", 0.0711, 0.8815, 0.817], ["O", 0.3393, 0.1196, 0.6262], ["Mg", 0.7721, 0.396, 0.8175], ["O", 0.3092, 0.2338, 0.9016], ["Mg", 0.997, 0.0882, 0.5549], ["O", 0.1308, 0.4693, 0.6141], ["O", 0.2227, 0.3345, 0.8277], ["Mg", 0.325, 0.3719, 0.714], ["Mg", 0.2607, 0.2661, 0.9581], ["O", 0.1568, 0.1581, 0.9831], ["O", 0.9855, 0.297, 0.9519], ["Mg", 0.7076, 0.3186, 0.7456], ["O", 0.3532, 0.5881, 0.6149], ["Mg", 0.2883, 0.1769, 0.8429], ["Mg", 0.1616, 0.6181, 0.5066], ["O", 0.9383, 0.7076, 0.6249], ["O", 0.0256, 0.9041, 0.9045], ["Mg", 0.5015, 0.2182, 0.7775], ["O", 0.8537, 0.6226, 0.7189], ["O", 0.3019, 0.3336, 0.5726], ["O", 0.0245, 0.4618, 0.6929], ["Mg", 0.5773, 0.8502, 0.6486], ["Mg", 0.9499, 0.2079, 0.7419], ["Mg", 0.9629, 0.4019, 0.5103], ["O", 0.0141, 0.1872, 0.8505], ["O", 0.5902, 0.9506, 0.6004], ["O", 0.7993, 0.7556, 0.4911], ["Mg", 0.7981, 0.1874, 0.5313], ["O", 0.1563, 0.1401, 0.5619], ["Mg", 0.257, 0.4954, 0.5778], ["O", 0.0655, 0.3041, 0.7633], ["O", 0.8245, 0.2921, 0.7012], ["O", 0.3725, 0.7419, 0.7186], ["O", 0.6032, 0.608, 0.4695], ["O", 0.8452, 0.496, 0.9447], ["Mg", 0.872, 0.6132, 0.7778], ["Mg", 0.6702, 0.9368, 0.8627], ["O", 0.7143, 0.0863, 0.835], ["Mg", 0.7566, 0.086, 0.7758], ["Mg", 0.7319, 0.4339, 0.9024], ["Mg", 0.0747, 0.0565, 0.8157], ["O", 0.4585, 0.1601, 0.8316], ["Mg", 0.1828, 0.9468, 0.903], ["Mg", 0.453, 0.8151, 0.7622], ["Mg", 0.845, 0.6523, 0.9193], ["O", 0.7966, 0.8315, 0.8814], ["Mg", 0.4296, 0.6605, 0.6669], ["O", 0.8226, 0.2655, 0.7842], ["Mg", 0.1223, 0.2258, 0.5098], ["Mg", 0.5119, 0.4433, 0.8424], ["O", 0.8445, 0.5302, 0.5281], ["O", 0.3822, 0.9062, 0.4575], ["O", 0.7235, 0.7912, 0.6691], ["O", 0.0925, 0.1318, 0.463], ["O", 0.4527, 0.5595, 0.8006], ["O", 0.6311, 0.6348, 0.9786], ["Mg", 0.8579, 0.1762, 0.8332], ["Mg", 0.6866, 0.6581, 0.7044], ["O", 0.0258, 0.6967, 0.535], ["Mg", 0.5824, 0.9705, 0.9463], ["Mg", 0.2132, 0.7925, 0.8332], ["O", 0.3961, 0.511, 0.6946], ["Mg", 0.0078, 0.5523, 0.6399], ["Mg", 0.5854, 0.678, 0.9234], ["O", 0.6487, 0.9388, 0.5204], ["O", 0.6996, 0.2861, 0.494], ["Mg", 0.5185, 0.5292, 0.6023], ["Mg", 0.027, 0.461, 0.9414], ["O", 0.2061, 0.618, 0.8382], ["O", 0.8391, 0.0487, 0.5683], ["Mg", 0.5289, 0.2567, 0.4923], ["Mg", 0.0728, 0.3153, 0.6706], ["Mg", 0.437, 0.3502, 0.9134], ["Mg", 0.2319, 0.1367, 0.6717], ["O", 0.3038, 0.5549, 0.527], ["O", 0.0549, 0.5701, 0.4657], ["Mg", 0.7046, 0.6367, 0.5232], ["Mg", 0.3014, 0.394, 0.5103], ["O", 0.124, 0.3926, 0.5266], ["Mg", 0.6053, 0.5476, 0.7722], ["O", 0.4218, 0.2976, 0.9681], ["Mg", 0.074, 0.7443, 0.9214], ["O", 0.9693, 0.8687, 0.7149], ["Mg", 0.5532, 0.4585, 0.6772], ["O", 0.0536, 0.4201, 0.8802], ["Mg", 0.2889, 0.4884, 0.815], ["O", 0.5968, 0.7088, 0.7503], ["Mg", 0.7014, 0.8128, 0.7775], ["Mg", 0.9516, 0.8908, 0.7734], ["O", 0.5145, 0.9734, 0.8921], ["Mg", 0.0875, 0.9759, 0.6961], ["O", 0.2831, 0.0138, 0.8636], ["O", 0.7473, 0.9754, 0.9485], ["O", 0.5851, 0.1118, 0.9803], ["Mg", 0.6102, 0.218, 0.8509], ["Mg", 0.8565, 0.3489, 0.6123], ["O", 0.8419, 0.4999, 0.6357], ["O", 0.2022, 0.8361, 0.58], ["Mg", 0.951, 0.8238, 0.8548], ["Mg", 0.1089, 0.8383, 0.5293], ["Mg", 0.4824, 0.7126, 0.8345], ["O", 0.4581, 0.421, 0.4807], ["Mg", 0.8498, 0.4612, 0.6944], ["O", 0.5374, 0.1011, 0.4669], ["Mg", 0.674, 0.0126, 0.4699], ["O", 0.5099, 0.201, 0.5492], ["Mg", 0.9723, 0.1044, 0.6444], ["Mg", 0.2276, 0.5463, 0.6557], ["O", 0.4612, 0.7523, 0.5441], ["O", 0.307, 0.9758, 0.944], ["O", 0.2314, 0.7773, 0.8996], ["Mg", 0.9293, 0.6508, 0.4901], ["O", 0.618, 0.8073, 0.8277], ["O", 0.1247, 0.6776, 0.665], ["O", 0.6015, 0.3474, 0.8014], ["O", 0.5148, 0.8158, 0.9571], ["O", 0.5834, 0.3559, 0.887], ["Mg", 0.3329, 0.1737, 0.5474], ["O", 0.5917, 0.5263, 0.5499], ["O", 0.7238, 0.9466, 0.745], ["O", 0.903, 0.3978, 0.4551], ["Mg", 0.7323, 0.0394, 0.6118], ["Mg", 0.2353, 0.0055, 0.591], ["O", 0.7378, 0.5566, 0.8077], ["Mg", 0.0479, 0.3385, 0.8212], ["O", 0.9563, 0.2342, 0.5265], ["O", 0.7459, 0.3041, 0.5742], ["Mg", 0.7112, 0.415, 0.5333], ["Mg", 0.1219, 0.3126, 0.5826], ["Mg", 0.3173, 0.0638, 0.7519], ["O", 0.2255, 0.773, 0.4946], ["O", 0.2514, 0.9973, 0.7044], ["Mg", 0.8115, 0.9122, 0.6954], ["O", 0.9905, 0.5074, 0.7973], ["O", 0.3647, 0.0025, 0.5477], ["O", 0.2479, 0.4698, 0.7563], ["Mg", 0.2187, 0.3769, 0.8856], ["O", 0.2083, 0.425, 0.9449], ["Mg", 0.2191, 0.2676, 0.7741], ["Mg", 0.9003, 0.6612, 0.5692], ["O", 0.9188, 0.7587, 0.9585], ["O", 0.8222, 0.0478, 0.6622], ["Mg", 0.7232, 0.1719, 0.6819], ["Mg", 0.7616, 0.6685, 0.6292], ["Mg", 0.3482, 0.7489, 0.5898], ["Mg", 0.3928, 0.8383, 0.9163], ["O", 0.0596, 0.1495, 0.6932], ["O", 0.8142, 0.3208, 0.8677], ["O", 0.508, 0.967, 0.6827], ["Mg", 0.743, 0.6985, 0.8457], ["O", 0.457, 0.9855, 0.7685], ["O", 0.9746, 0.6702, 0.8814], ["Mg", 0.4642, 0.5939, 0.5183], ["O", 0.4528, 0.6938, 0.8905], ["O", 0.4175, 0.8036, 0.6384]]}, "definitions": "The barrier for holes is the channel's valence edge less the insulator's, and that for electrons is the insulator's conduction edge less the channel's. By our own rule, the glass's valence edge passes over one filled level for every 20 anions, which in oxides usually puts it 0.2 to 0.7 eV under the highest, and with nitrogen can put it further. Its conduction edge passes over up to as many empty levels that are spread over fewer than ten atoms.", "run_times": ["r²SCAN and HSE06 on the channel's crystal in our DFT code (8 atoms): 322 s on 16 vCPUs (Intel Xeon).", "melt, quench and vibrations of the glass with PET-MAD, 6 runs (132 atoms): 2,167 to 2,276 s each on 4 vCPUs (AMD EPYC).", "r²SCAN relaxation of the glass in our DFT code, 6 runs (132 atoms): 111 to 925 s each on 16 vCPUs (AMD EPYC, Intel Xeon).", "levels of the glass in our DFT code, once with HSE06 and twice with dielectric-dependent PBE0, 6 runs (132 atoms): 323 to 548 s each on 16 vCPUs (AMD EPYC).", "melt and quench of the insulator on the channel with PET-MAD, 10 runs (282 atoms): 915 to 1,533 s each on 16 vCPUs (AMD EPYC, Intel Xeon).", "r²SCAN relaxation of the stack in our DFT code, 10 runs (282 atoms): 214 to 809 s each on 16 vCPUs (AMD EPYC, Intel Xeon)."]}